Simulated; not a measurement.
{"property": "core-level binding energies and their shifts (XPS)", "surface": "bare Si(100), with buckled dimers (p(2×2))", "species": "EtOH (ethanol), adsorbed whole. Its O is bonded to 1 Si of the surface.", "structure_from": "r²SCAN+rVV10 in our DFT code relaxed it, after a search with a learned potential. It's the lowest structure found in which the adsorbate stays whole, and its reactions, which may lead lower, weren't searched for. In that functional it lies at -1.32 eV from the clean slab and the free adsorbate.", "series": ["Core levels after adsorption of water and the alcohols, ROH, on bare Si(100), with buckled dimers (p(2×2)), changing the group R", "Core levels after adsorption of ethyl compounds, EtX, on bare Si(100), with buckled dimers (p(2×2)), changing the head group X", "Core levels after adsorption of EtOH on the bare (100) faces of group IV, changing the crystal", "Core levels after adsorption of EtOH on Si(100), changing how the surface is ended"], "slab": "The slab was cut from the bulk crystal, with 7 atomic layers and an H-capped back. The lowest 2 layers and their H are held. Here its cell has 56 Si, 22 H, 2 C and O in all, on 1.18 nm², which makes 0.85 of the added species per nm². The p(2×2) buckling stands in for the real face's closely related c(4×2).", "definition": "A binding energy is the energy that takes one electron out of that atom's core shell, with the other electrons relaxed and the nuclei held, as in the main line of an X-ray photoelectron spectrum (XPS). It counts from the clean face's vacuum level, with the substrate's own lines held where they are on the clean face, as spectra are aligned in practice. A measured spectrum counts from the sample's Fermi level, and so lies several eV lower, so it's the distances between the lines here, the substrate's included, that compare with one. A shift is this line less the other, so that a positive one is a higher binding energy. Its initial-state part is the change in the depth of the shell's Kohn–Sham level without a hole, and its final-state part is the rest, which is negative where the hole is better screened. Satellites, multiplets and vibrations are left out.", "method": "Plane-wave PAW DFT in VASP 6.6.1, in r²SCAN, HSE06 and PBEsol, all on that one structure, with a cutoff of 450 eV, real-space projectors, Gaussian smearing of 0.05 eV, a shifted 2×2 mesh, and the Coulomb kernel cut off across the vacuum. The PAW files are Si_GW, H, C and O. Each energy is the difference of two self-consistent total energies, with and without the hole (ΔSCF). The hole is spherical and has no spin, and the rest of the core is frozen. The runs have no spin. The electron leaves the slab. Our own classical correction turns the thin slab, with a hole in every cell, into a thick solid with one hole. It treats the hole as a charge in a layered dielectric (after Komsa and Pasquarello, Phys. Rev. Lett. 110, 095505, 2013), whose permittivity is the slab's own answer to a field in r²SCAN. With a hole the bands' fillings are held, with few or no empty bands, so VASP's warnings of too few bands and of their order are expected. The energy is minimised until a step gains under 3 meV, or for at most 16 steps (twice, if those still gain over 30), in PBEsol from the ground state's orbitals, and then in each other functional from the last one's. That aims at the state which grows out of the ground state, though where the hole pulls an empty level down, electrons can drift into it. HSE06 took one point of that mesh, plus r²SCAN's change from there to the whole mesh. Charges are Bader's, from critic2, and count the hole's own. They're only a rough guide to a shift, since a hole makes its atom's basin swell, and the border between two atoms of one element moves easily. So a species' gain of Bader electrons overstates what the hole draws from the slab, most of all where its atom is bonded to the surface. A bond here is a distance within about 0.4 Å of the sum of two covalent radii.", "scale": "The calculation gives only differences, so each functional is made to match one measured line of each element, which no shift depends on: O 1s at 539.9 eV in H2O gas (as given by Ozaki et al., 2016); C 1s at 290.84 eV in CH4 gas (as given by Wang and Chong, 2025); Si 2p3/2 at 107.1 eV in SiH4 gas (our estimate from the 107.3 eV that Ozaki et al., 2016 give for Si 2p, which we take for the doublet's centre).", "known_errors": "Our lab check was on bare and ended faces of Si, Ge, diamond and SiC, small organic molecules on Si and Ge, and bare III–V faces. r²SCAN missed 31 measured shifts between two lines of one element in one sample by 0.12 eV on average, or 25% of their mean size (HSE06 by 0.12 eV and PBEsol by 0.14 eV), and by 0.6 at most, and had the right sign in 24 of the 25 of 0.2 eV or more. It missed 6 distances between lines of unlike elements by 0.17 eV on average, or 0.06% (HSE06 by 0.16 eV and PBEsol by 0.24 eV), and by 0.3 at most. In a change of those from one species or surface to another it missed by 0.23 eV, or 25% of the changes' mean size. That met our own marks. On the molecules by which we chose the PAW files, r²SCAN's shifts differed on average from those of all-electron PySCF, whose whole core relaxes, by 0.03 eV for O (2%; 8 molecules; 0.05 eV in the final-state part alone), 0.05 eV for C (1%; 10 molecules; 0.03 eV in the final-state part alone) and 0.18 eV for Si (7%; 6 molecules; 0.11 eV in the final-state part alone). In tests on a few insulators and semiconductors, a line moved by 0.03 eV on average and 0.16 at most with the holes twice as far apart, at the same coverage (21 holes, in PBEsol); by 0.03 eV on average and 0.10 at most with a thicker slab (9 holes, in PBEsol); by 0.01 eV on average and 0.08 at most with a finer k-mesh (15 holes, in PBEsol); by 0.03 eV on average and 0.13 at most with a cutoff of 600 eV and exact projectors (9 holes, in r²SCAN). No shift of a surface species from a free molecule was checked against measurements, and such a one also has the error of the face's vacuum level. The lines are for this coverage, and include the field of the species in the other cells. In three PBEsol tests outside metals, a quarter of the coverage moved a line by 0.14 to 0.37 eV, or 14 to 27% of the species' change to the vacuum level. A line also depends on its structure: bonds 0.02 Å shorter moved one molecule's Hf 4f by 0.22 eV.", "substrate": {"about": "Its own lines are of a hole on one atom near the clean slab's middle, which is only 4 Å under its outermost atoms, moved by their initial-state shifts to the mean of that element's atoms there.", "binding_energy_eV": {"Si 2p3/2": {"r²SCAN": 104.24, "HSE06": 104.29, "PBEsol": 104.34}}, "standard_deviation_of_those_atoms'_levels_in_r²SCAN_eV": {"Si": 0.17}, "electronic_permittivity_in_the_slab's_middle_in_r²SCAN": 12.7, "change_of_the_vacuum_level_from_the_clean_face's_in_r²SCAN_eV": -0.92}, "lines": [{"line": "O 1s", "atom": "O1", "which_is": "O in EtOH, bonded to H and C, and to Si of the surface", "atoms_like_it_with_itself": 1, "bond_lengths_ang": {"H": [0.97], "C": [1.48], "surface Si": [1.89]}, "height_over_the_clean_face's_outermost_heavy_atom_ang": 1.3, "binding_energy_eV": {"r²SCAN": 539.88, "HSE06": 539.87, "PBEsol": 539.78}, "shifts": [{"from": "free EtOH's O bonded to H and C", "eV": {"r²SCAN": 1.12, "HSE06": 1.11, "PBEsol": 0.95}, "initial-state_part_in_r²SCAN_eV": 3.95, "final-state_part_in_r²SCAN_eV": -2.83}], "in_r²SCAN": {"bader_charge_without_and_with_the_hole_e": [-1.29, -0.94], "species'_gain_of_bader_electrons_with_the_hole": 0.26, "correction_for_the_hole's_images_already_included_eV": 2.57}}, {"line": "C 1s", "atom": "C2", "which_is": "C in EtOH, bonded to 2 H, O and C", "atoms_like_it_with_itself": 1, "bond_lengths_ang": {"H": [1.09, 1.09], "O": [1.48], "C": [1.5]}, "height_over_the_clean_face's_outermost_heavy_atom_ang": 1.5, "doubt": "Its energy was slow to settle, probably as electrons drifted into a level that the hole pulls down. So every functional's value may include some or all of that transfer, and a measured line may be split, or lie higher. ", "binding_energy_eV": {"r²SCAN": 292.32, "HSE06": 292.4, "PBEsol": 292.16}, "shifts": [{"from": "free EtOH's C bonded to 2 H, O and C", "eV": {"r²SCAN": -0.03, "HSE06": 0.02, "PBEsol": -0.2}, "initial-state_part_in_r²SCAN_eV": 2.19, "final-state_part_in_r²SCAN_eV": -2.22}], "in_r²SCAN": {"bader_charge_without_and_with_the_hole_e": [0.33, -0.64], "species'_gain_of_bader_electrons_with_the_hole": 0.26, "correction_for_the_hole's_images_already_included_eV": 2.66}}, {"line": "C 1s", "atom": "C3", "which_is": "C in EtOH, bonded to 3 H and C", "atoms_like_it_with_itself": 1, "bond_lengths_ang": {"H": [1.09, 1.09, 1.09], "C": [1.5]}, "height_over_the_clean_face's_outermost_heavy_atom_ang": 2.9, "binding_energy_eV": {"r²SCAN": 291.05, "HSE06": 291.03, "PBEsol": 290.96}, "shifts": [{"from": "free EtOH's C bonded to 3 H and C", "eV": {"r²SCAN": 0.31, "HSE06": 0.29, "PBEsol": 0.19}, "initial-state_part_in_r²SCAN_eV": 1.86, "final-state_part_in_r²SCAN_eV": -1.55}], "in_r²SCAN": {"bader_charge_without_and_with_the_hole_e": [0.07, -1.1], "species'_gain_of_bader_electrons_with_the_hole": 0.15, "correction_for_the_hole's_images_already_included_eV": 3.05}}, {"line": "Si 2p3/2", "atom": "Si4", "which_is": "surface Si bonded to 3 Si, and to O of the species", "atoms_like_it_with_itself": 1, "bond_lengths_ang": {"Si": [2.35, 2.36, 2.39], "species O": [1.89]}, "height_over_the_clean_face's_outermost_heavy_atom_ang": -0.5, "binding_energy_eV": {"r²SCAN": 105.21, "HSE06": 105.29, "PBEsol": 105.23}, "shifts": [{"from": "the substrate's own line", "eV": {"r²SCAN": 0.97, "HSE06": 1.0, "PBEsol": 0.89}, "initial-state_part_in_r²SCAN_eV": 0.82, "final-state_part_in_r²SCAN_eV": 0.15}], "in_r²SCAN": {"bader_charge_without_and_with_the_hole_e": [0.18, -0.57], "correction_for_the_hole's_images_already_included_eV": 2.3}}], "agreement_of_the_functionals": {"shifts_whose_sign_they_agree_on": 3, "shifts_whose_sign_they_disagree_on": 0, "other_shifts_within_0.1_eV_of_zero_in_one_or_more": 1, "their_mean_span": "0.16 eV, or 26% of the shifts' mean size"}, "clean_face's_top_atoms'_binding_energies_in_r²SCAN_eV": ["Si bonded to 3 Si, 0.0 Å deep: 103.74", "Si bonded to 4 Si, 1.5 Å deep: 104.27", "Si bonded to 3 Si, 0.7 Å deep: 104.46"], "structure": {"about": "In Å, with z along the outward normal. The atoms with lines are numbered, and the rest of the species and the slab's nearest atoms follow.", "cell_ang": [[10.872, 0.0, 0.0], [0.0, 10.872, 0.0], [0.0, 0.0, 23.0]], "atoms": ["O1 0.00 0.00 0.00", "C2 -0.92 1.14 0.20", "C3 -1.10 1.40 1.66", "Si4 0.44 -0.54 -1.75", "H -0.16 1.70 2.13", "H -1.50 0.52 2.17", "H -1.81 2.22 1.78", "H -1.84 0.82 -0.30", "H -0.50 2.00 -0.34", "H 0.81 0.12 0.52", "Si -1.52 -1.41 -2.73", "Si 1.31 1.40 -2.78", "Si 2.11 -2.18 -1.25", "Si -3.39 3.30 -1.29", "Si -0.20 -2.62 -4.25", "Si 2.53 0.09 -4.28", "Si -1.70 4.19 -2.73", "Si 1.17 -3.81 -2.71", "Si 3.73 -1.27 -2.74", "Si -4.28 1.61 -2.73", "Si 2.94 2.34 -1.30"]}, "run_times": ["the ground state of a slab in VASP, in PBEsol and then r²SCAN, with its answer to a field (81 atoms): 355 s on 16 vCPUs (Intel Xeon).", "the ground state of a slab in VASP, in PBEsol and then r²SCAN and then HSE06 (81 atoms): 351 s on 16 vCPUs (AMD EPYC).", "a core hole of a slab in VASP, in PBEsol and then r²SCAN, 4 runs (81 atoms): 179 to 325 s each on 16 vCPUs (AMD EPYC, Intel Xeon).", "a core hole of a slab in VASP, in PBEsol and then r²SCAN and then HSE06, 4 runs (81 atoms): 250 to 480 s each on 16 vCPUs (AMD EPYC)."]}